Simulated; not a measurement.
{"formula": "Ge4Te3Se", "space_group": "R3m", "property": "point defect", "of": {"defect": "Ni on Ge's site", "site": ["Ge", "9b", 0.1575, 0.8425, 0.3335]}, "method": {"name": "r²SCAN+rVV10 supercell at one k-point, searched from several starting structures in PBEsol, corrected for its size, and set against HSE06's band edges", "program": "VASP 6.6.1, with our DFT code for the band edges and the permittivity, and pydefect 0.10.1 for the correction", "known_error": "Twenty-nine levels of Ti to Cu, nearly all in tetrahedral semiconductors, were 0.2 eV from measured ones on average, but both in gaps of over 3.5 eV were 0.8 too high; formation energies were 0.5 eV off for Schottky and Frenkel pairs, nearly all in halides, and a like calculation of neutral oxygen vacancies was 0.8 eV off."}, "notes": ["Charges from +2 to −2 were calculated, in a supercell of 48 atoms whose images lie 10.2 Å apart. There, at one mean-value k-point, away from Γ, VASP relaxed 26 defect structures with PBEsol, and then, with r²SCAN+rVV10, the best at each charge that the defect held. A relaxation stops, often at its first step in the second functional, once it is predicted to gain under 4 meV more in the first or 8 meV in the second, and that gain is counted. One that runs out of steps may have up to 50 meV left. The size correction (after Kumagai and Oba) uses a static permittivity of 38 to 106 by axis, from our DFT code's perturbation theory with r²SCAN. That functional gives this crystal a direct gap of only 0.35 eV, so the permittivity is a rough one, from a coarse k-mesh that avoids the points of high symmetry. Of two sites it is on the one that is lowest at a charge of 0, by 0.03 eV in PBEsol. Its other charges were started only there, and on another site its levels may differ.", "The remaining notes are on the crystal's structure and ground state.", "The ground state's two gaps alone don't show whether spin–orbit coupling has inverted the bands."], "caution": "Some of these results are doubtful; see the notes after them.", "structure": {"cell": {"a": 8.236, "c": 10.785}, "sites": [["Ge", "3a", 0, 0, 0], ["Ge", "9b", 0.1575, 0.8425, 0.3335], ["Te", "9b", 0.1664, 0.8336, 0.802], ["Se", "3a", 0, 0, 0.4559]], "relaxed_in": "r²SCAN+rVV10", "starting_structure": "an ordered model of a disordered alloy, made by putting other elements into a structure from the Materials Project or the Crystallography Open Database and relaxing it with the learned potential PET-OMat"}, "values": {"host_band_gap_eV": 0.48, "stable_charges": [0, -2], "transition_levels": [{"charges": "0/-2", "above_valence_band_eV": 0.2, "below_conduction_band_eV": 0.29}], "formation_energy_with_fermi_level_at_valence_band_top_eV": {"+1": 0.69, "0": 0.42, "-1": 0.73, "-2": 0.82}, "formation_energy_with_fermi_level_in_mid_gap_eV": 0.33, "growth_for_these_energies": {"favours_the_defect": "most", "chemical_potentials_from_elements_at_0_K_eV": {"Ni": -0.56, "Ge": -0.05}, "in_equilibrium_with": ["the phases into which the crystal would decompose, in its place", "solid GeTe from Alexandria", "solid NiTe₂ from the Materials Project", "solid NiGeSe from OQMD"]}, "unpaired_electrons": {"0": 2, "-2": 0}}, "ground_state": {"method": "r²SCAN+rVV10", "program": "our DFT code", "energy_above_hull_meV_per_atom": 47, "magnetic_order": "none"}, "notes_on_the_results": {"notes": ["Aligned by the mean electrostatic potential, HSE06's valence-band top lies 0.07 eV below r²SCAN+rVV10's, and its conduction-band bottom 0.09 eV above r²SCAN+rVV10's, whose gap is 0.33 eV with the supercell's settings. These values leave out spin–orbit coupling, which narrows the ground state's gap by 0.06 eV. Unless it is said below, a deep level stays put while those edges move, so its depth changes by that edge's shift.", "The level (0/−2) takes more than one electron at once (negative U), and there the charge −1 lies 0.11 eV higher. No positive state was found to be stable in the gap (though the crossing (+1/0) lies only 0.27 eV inside the valence band).", "At a charge of 0, with two unpaired electrons and 69% of the atoms' spin on one Ni, it has 1 Se at 2.44 Å and 4 Te at 2.66 to 3.27 Å, where Ge had 1 Se at 2.61 Å and 4 Te at 2.84 to 3.15 Å. At a charge of −2, it has 1 Se at 2.33 Å, 2 Ge at 2.37 to 2.52 Å and 3 Te at 2.61 to 2.79 Å, where Ge had 1 Se at 2.61 Å and 4 Te at 2.84 to 3.15 Å, and lies 2.4 Å off the site.", "These energies put the crystal 47 meV per atom above its competing phases of other formulas, so it is taken as level with them, which narrows the chemical potentials' range or fixes them.", "At a charge of −1 the defect can capture a hole from the valence-band top, which frees 0.31 eV. Its luminescence isn't settled, since with the atoms held the charge of 0 didn't stay on the defect, so these numbers are only for information. The atoms then rearrange, by 21.4 amu^½ Å in mass-weighted distance, and give 0.33 eV to phonons, which is more than that, so it gives off no light. An atom moves by 1.5 Å or more, so that distance is too long if a like site lies nearer. By the forces that set off that motion, the phonons' mean energy is 5 meV, and so the Huang–Rhys factor is 63. The two states' parabolas cross 0.00 eV up, which is the classical barrier to capture without light. Any error in HSE06's gap passes into these energies. This capture is at the level (0/−1), 0.31 eV above the valence-band top and 0.18 eV below the conduction-band bottom. That isn't among the levels above, since the state at a charge of −1 misses being stable by 0.11 eV where it comes nearest. In that state, with one unpaired electron and 53% of the atoms' spin on one Ni, it has 3 Ge at 2.48 to 2.85 Å, 1 Se at 2.55 Å and 3 Te at 2.57 to 2.61 Å, where Ge had 1 Se at 2.61 Å and 4 Te at 2.84 to 3.15 Å, and lies 2.4 Å off the site.", "Where Ni has a partly filled d or f shell, its levels are less sure, since r²SCAN misplaces such a shell. That near the conduction-band bottom, and at so high a charge, (0/−2) may not lie in the gap at all, given the error of the correction for the cell's size.", "With the Fermi level less than 0.07 eV below the conduction-band bottom its energy is below zero, so it would form until it had pushed the Fermi level back.", "At a charge of +1, where it isn't stable, the last carriers may be the band's own, which only so small a cell holds near the defect. At a charge of −2 it has moved so far that it is really an interstitial beside a vacancy. An electron that might trap itself beside it wasn't sought. Only the nearest neighbours are listed, so longer bonds may be left out.", "The remaining notes are on the crystal's structure and ground state.", "In r²SCAN+rVV10, a gap as narrow as this crystal's is often half the real one, or less."]}, "run_times": {"this_property": ["Our DFT code, r²SCAN single point, 2 runs (8 atoms): 6 s (54 k-points) and 7 s (196 k-points) on 4 vCPUs (AMD EPYC).", "Our DFT code, r²SCAN single point with band energies, 4 runs (8 atoms, 108 k-points): from 9 s (bands at 28 k-points) to 20 s (bands at 101 k-points) on 4 vCPUs (AMD EPYC), summing to 49 s.", "Our DFT code, HSE06 single point with band energies (8 atoms, 80 k-points, bands at 3 k-points): 69 s on 16 vCPUs (AMD EPYC).", "Our DFT code, r²SCAN DFPT permittivity and Born charges with their ground state (8 atoms, 50 k-points): 2.4 min on 4 vCPUs (AMD EPYC).", "Our DFT code, r²SCAN DFPT Γ-point phonons with their ground state (8 atoms, 50 k-points): 22 s on 16 vCPUs (AMD EPYC).", "pydefect, finite-size charge corrections, 30 runs: 2 to 3 s each on 4 vCPUs, summing to 71 s.", "Its runs, timed or not, include those on the perfect crystal, and any on an element, but not those behind its hull of competing phases."]}}